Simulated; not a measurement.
{"formula": "Ca2Ni4GeP3", "space_group": "P-4m2", "property": "orbital make-up of the electronic states", "method": {"name": "r²SCAN, with Löwdin's projections of the states", "program": "our DFT code", "known_error": "In our tests on 61 crystals, our DFT code and VASP agreed within 0.05 eV on a centre and 1 point on a share nine times in ten, but another choice of orbitals often changes a share by 10 to 60% of itself, and typically moves a centre by 0.1 eV, or by 0.3 for an early metal's d and 0.7 for a metal's p."}, "notes": ["Our DFT code projects the states on free atoms' orbitals, made orthogonal by Löwdin's method, and our own script averages over energy, so counts and shares are approximate.", "A shell's centre is the mean energy of the middle 80% of its filled states, over all its element's atoms, and its marks are the means around their 10% and 90% points. Its count includes its share of the bonds, so a formally empty shell has one too.", "Energies are from the Fermi level, and states are counted down to −12 eV, or −17 for Ge 4s, Ge 4p and P 3p. A shell may have gaps between its marks, so its centre is a mean and needn't be a level. Weight in a distant band can pull a mark far out, and the centre too.", "Densities of states are of both spins, and are converged to about 5%, except beside narrow peaks and in dips. Those at the Fermi level are averaged over about 0.1 eV, so beside a steep edge they take in its tail.", "The rest of the states lies in shells that aren't named, such as most elements' outer s, or in no orbital, as between the atoms. Most metals' empty p shells aren't projected on, so their neighbours' counts and shares take in part of that weight.", "The empty d shell of Ca is projected on for the shares, and not for the counts.", "The d shell of Ca is wide enough to take in part of the neighbours' states, so its weight at the Fermi level can be too high."], "values": {"filled_shells": {"Ni 3d": {"electrons_per_atom": 8.9, "centre_eV": -2.3, "lower_mark_eV": -4.3, "upper_mark_eV": -0.9}, "Ge 4s": {"electrons_per_atom": 1.6, "centre_eV": -9.09, "lower_mark_eV": -12.3, "upper_mark_eV": -3.2}, "Ge 4p": {"electrons_per_atom": 3.1, "centre_eV": -3.97, "lower_mark_eV": null, "upper_mark_eV": -0.8}, "P 3p": {"electrons_per_atom": 4.1, "centre_eV": -4.33, "lower_mark_eV": -6.4, "upper_mark_eV": -1.0}}, "states_at_the_fermi_level_per_eV_per_atom": 0.53, "mean_states_per_eV_per_atom_in_ranges_from_the_fermi_level": {"−1.5 to 0 eV": 0.68, "−0.3 to 0 eV": 0.63, "0 to 0.3 eV": 0.48, "0 to 1.5 eV": 0.34}, "shares_at_the_fermi_level_percent": {"Ni 3d": 50, "P 3p": 23, "Ca 3d": 11, "Ge 4p": 5, "Ge 4s": 2, "the rest": 10}, "states_at_the_fermi_level_per_eV_per_atom_of_its_element": {"Ca 3d": 0.28, "Ni 3d": 0.66, "Ge 4s": 0.11, "Ge 4p": 0.25, "P 3p": 0.41}}, "structure": {"cell": {"a": 3.939, "c": 9.428}, "sites": [["Ca", "2g", 0, 0.5, 0.2451], ["Ni", "1a", 0, 0, 0], ["Ni", "1b", 0.5, 0.5, 0], ["Ni", "2g", 0, 0.5, 0.6309], ["Ge", "1c", 0.5, 0.5, 0.5], ["P", "1d", 0, 0, 0.5], ["P", "2g", 0, 0.5, 0.8721]], "relaxed_in": "r²SCAN", "starting_structure": "a calculated one from the Alexandria database"}, "ground_state": {"method": "r²SCAN", "program": "our DFT code", "energy_above_hull_meV_per_atom": 38, "magnetic_order": "none"}, "notes_on_the_results": {"notes": ["Part of Ge 4p lies far down, among the s bands, which pull its lower mark down to −8.9 eV, so that isn't given as a value.", "Within 1.5 eV of the Fermi level the density of states, per eV and atom and averaged over about 0.1 eV, is highest (1.02) at the lower end of that range. Within 1.5 eV of the Fermi level it is lowest (0.16) at +1.30 eV."]}, "run_times": {"this_property": ["Our DFT code, r²SCAN single point with density of states, 2 runs (10 atoms, 324 k-points, 2,023-point k-mesh for the density of states): 25 to 32 s each on 16 vCPUs (AMD EPYC).", "Of these, the runs added for the analysis of the shells (methods run: r²SCAN) used 8.5 vCPU-minutes.", "Of these, the runs added for the analysis of the Fermi level (methods run: r²SCAN) used 6.7 vCPU-minutes.", "A calculation may also rest on runs that weren't added for it."]}}